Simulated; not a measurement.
{"formula": "Sr3ScV2O9", "space_group": "P-3m1", "property": "magnetic ordering temperature, exchange couplings and magnons", "method": {"name": "r²SCAN linear response, with a classical Monte Carlo", "program": "The DFT code and UppASD 6.0.2"}, "notes": ["These values belong to the calculated collinear order, which may well not be the real one, and another order would have others.", "The spins are turned slightly, with all the electrons free to relax, and the energy is mapped on E = −Σ J e·e over pairs of unit vectors, so a positive J favours parallel spins.", "The response leaves out the U with which the crystal was relaxed.", "The Curie–Weiss temperature is much rougher than an ordering temperature, and can have the wrong sign where couplings compete.", "A coupling's neighbours are the number of such pairs that an atom of its first site has, on average.", "The remaining notes are on the crystal's structure and ground state.", "r²SCAN+U can choose the wrong magnetic order, or give one to a crystal that really has none.", "A U can give moments to a compound with one d electron that really has none, as it does the metal SrVO₃, and VO₂, whose ions really pair."], "caution": "Some of these results are doubtful; see the notes after them.", "values": {"curie_temperature_K": 234, "mean_field_temperature_K": 375, "curie_weiss_temperature_K": 375, "model_keeps_the_order": true, "magnon_bandwidth_meV": 614, "mean_spins_with_what_they_induce_μB": {"V": 0.5}, "chief_couplings": [{"pair": "V–V", "distance_Å": 3.9, "neighbours": 3, "J_meV": 23.4}, {"pair": "V–V", "distance_Å": 5.53, "neighbours": 9, "J_meV": 3.8}, {"pair": "V–V", "distance_Å": 6.77, "neighbours": 3, "J_meV": -2.6}, {"pair": "V–V", "distance_Å": 6.77, "neighbours": 2, "J_meV": -1.4}, {"pair": "V–V", "distance_Å": 7.82, "neighbours": 3, "J_meV": 1.3}, {"pair": "V–V", "distance_Å": 8.74, "neighbours": 6, "J_meV": 1.0}, {"pair": "V–V", "distance_Å": 8.74, "neighbours": 12, "J_meV": 0.3}, {"pair": "V–V", "distance_Å": 9.57, "neighbours": 15, "J_meV": {"from": -0.5, "to": 0.0}}]}, "structure": {"cell": {"a": 5.522, "c": 6.773}, "sites": [["Sr", "1a", 0, 0, 0], ["Sr", "2d", "1/3", "2/3", 0.3268], ["Sc", "1b", 0, 0, 0.5], ["V", "2d", "1/3", "2/3", 0.8337], ["O", "3e", 0.5, 0, 0], ["O", "6i", 0.174, 0.826, 0.6788]], "relaxed_in": "r²SCAN+U (U = 1 eV on V)", "starting_structure": "a calculated one from the Alexandria database"}, "ground_state": {"method": "r²SCAN+U", "program": "dft", "energy_above_hull_meV_per_atom": 50, "magnetic_order": "ferromagnetic", "kind_of_order_is_decided_in_this_method": false}, "notes_on_the_results": {"notes": ["An oxide or a halide without a gap is often a false metal, whose couplings can be far from the real crystal's.", "In this calculation it is a metal.", "All of one atom's couplings add up to: V +96.9 meV. The model fades them out between 12 and 24 Å, and each sum is of the faded ones, though the chief couplings are given whole.", "In the model this order is stable against every small turn, so no spiral, canting or other order lies lower.", "Moments this small change their size as they turn, which the model leaves out, so the temperatures may be wrong by a factor of two or more.", "The magnons are from linear spin-wave theory without anisotropy, and the stiffness D of ħω = Dq² is 652 meV Å², the geometric mean of three principal values that run from 360 to 880. That is an exchange stiffness A of 1.5 pJ/m. But the long waves depend too much on distant couplings for that to be given as a value. The higher magnons would be broadened by the electrons' spin flips. The model holds these small moments at a fixed size, so its magnons may be far off.", "The response is on a k-mesh of 486 points, with a smearing of 0.1 eV.", "A metal's distant couplings converge slowly. In our test on 142 metals of up to 16 atoms, by the force theorem, a k-mesh 1.5 times as fine, with the couplings faded out by 36 Å, changed the mean-field temperature by a median 1%. It changed those stiffnesses and magnon speeds that we would give as values by a median 3%, and one in ten by over 14%, and it reversed the order's stability against small turns in 9 of the metals.", "The remaining notes are on the crystal's structure and ground state.", "The magnetic order is undecided, since the lowest states are too close to rank with confidence.", "The ground state's Fermi level lies about 0.7 eV above a gap of about 0.9 eV, with 1 electron between them for every 15 atoms.", "The crystal comes out as a metal with its U, which suits insulators: a U favours moments, and an order of charges or orbitals that would open a gap can be missed."]}, "run_times": {"this_property": ["r²SCAN single point (15 atoms, 84 k-points, spin-polarised, light settings): 26 s on 4 vCPUs (Intel Xeon).", "r²SCAN single point with exchange couplings (15 atoms, 486 k-points, spin-polarised): 6.0 min on 8 vCPUs (Intel Xeon).", "UppASD, classical Heisenberg Monte Carlo temperature scan with the model's ground state and spin waves (2 spins and 627 couplings per cell, supercells of some thousands of spins): 5.0 min on 2 vCPUs (AMD EPYC).", "Together these used 60 vCPU-minutes."]}}